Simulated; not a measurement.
{"formula": "Ti4CrIr3", "space_group": "P4/mmm", "property": "magnetic ground state among collinear orders", "method": {"name": "r²SCAN", "program": "dft", "known_error": "On metals of V to Ni other than oxides and halides in our tests, it told rightly whether a magnet has a net moment or is an antiferromagnet in 82 of 96, made strong magnets' net moments 14% too large on average, and gave moments to 13 of 22 that have no magnetic order. Its competing phases and elements may have used any of our builds. Put on one zero, their energies agreed within 0.13 meV per atom in nine of ten, but about one magnetic run in fifty ended in another state."}, "notes": ["The moments are spins alone, and a site's is that within a sphere whose radius is about 0.4 of its atom's shortest bond.", "A label such as Ti1 counts that element's sites, in the structure's order.", "The values with spin–orbit coupling rest on a further run, with no atom moved and the spins started along c. All the others leave it out.", "Moments that are too large can reverse the polarisation's sign, as they do in iron.", "r²SCAN puts the magnetic metals Cr, Fe and Co too low in energy beside many of their compounds, so one that has been made can seem unstable, most of all where that element is among its competing phases.", "In our tests r²SCAN made most magnetic metals' net moments too large, a few by over half. A weak moment can be several times too large, and even a large one may not be real."], "caution": "Some of these results are doubtful; see the notes after them.", "structure": {"cell": {"a": 3.094, "c": 12.198}, "sites": [["Ti", "2g", 0, 0, 0.1168], ["Ti", "2g", 0, 0, 0.3728], ["Cr", "1c", 0.5, 0.5, 0], ["Ir", "1d", 0.5, 0.5, 0.5], ["Ir", "2h", 0.5, 0.5, 0.2507]], "relaxed_in": "r²SCAN", "starting_structure": "a calculated one from the Alexandria database"}, "values": {"magnetic_order": "ferrimagnetic", "kind_of_order_is_decided_in_this_method": false, "net_moment_μB_per_formula_unit": 0.18, "magnetisation_T": 0.018, "site_moments_μB": {"Ti1": -0.26, "Cr": 1.0, "Ir1": -0.08, "Ir2": -0.04}, "spin_polarisation_at_fermi_level_percent": -21, "with_spin_orbit": {"sizes_of_spin_moments_μB": {"Ti": {"from": 0.02, "to": 0.26}, "Cr": 1.02}, "net_spin_moment_μB_per_formula_unit": 0.47}, "without_it_on_the_same_k_points": {"sizes_of_spin_moments_μB": {"Ti": {"from": 0.03, "to": 0.26}, "Cr": 1.03}, "net_spin_moment_μB_per_formula_unit": 0.18}, "list_of_orders": [{"order": "parallel spins", "energy_meV_per_magnetic_atom": 0}, {"order": "spins opposed in none of the Cr–Cr pairs at 3.09 Å and all at 12.20 Å", "energy_meV_per_magnetic_atom": 1.2}, {"order": "spins opposed in 1/4 of the Cr–Cr pairs at 3.09 Å and none at 12.20 Å (0.6 μB on Cr)", "energy_meV_per_magnetic_atom": 35}, {"order": "no moments", "energy_meV_per_magnetic_atom": 41}]}, "ground_state": {"method": "r²SCAN", "program": "dft", "energy_above_hull_meV_per_atom": 76}, "notes_on_the_results": {"notes": ["By their coarse meshes of k-points, the list's energies can be several meV off.", "The polarisation is averaged over about 0.1 eV, and is negative since it favours the minority spin.", "The magnetic order is undecided, since the lowest states are too close to rank with confidence. The values are for one of them. The sites' moments are largely cancelled by an opposed spin that is spread over the other atoms and between them.", "This is the lowest state found from 13 collinear starts. The list's distances and energies, per Cr, are from rougher runs with fewer k-points, on the structure relaxed from parallel spins. With the two compared states relaxed and with the full k-points, the best other state whose large spins aren't parallel lies 3.3 meV per Cr higher."]}}